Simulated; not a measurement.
{"formula": "PtCu5Au6", "space_group": "Immm", "property": "plasma frequency and Fermi velocity", "method": {"name": "r²SCAN", "program": "The DFT code and BoltzTraP2 26.3.1", "known_error": "In our tests on 28 metals, its plasma frequencies missed the measured ones by 13% in the median and were mostly too high, most of all in the magnets Fe and FeSn, at 1.7 and 2.6 times the measured."}, "notes": ["BoltzTraP2 interpolated the bands from 1319 irreducible k-points. The sums over the Fermi surface are at 300 K, without spin–orbit coupling. The plasma frequency is Drude's, unscreened. All electrons are taken to have one mean free path λ, which isn't calculated. Correlations that make electrons heavier are left out."], "values": {"plasma_frequency_eV": 6.91, "rms_fermi_velocity_1e5_m_per_s": 9.81, "resistivity_times_mean_free_path_1e-16_ohm_m2": 10.5, "lowest_plasma_frequency_eV": 6.75, "highest_plasma_frequency_eV": 7.08, "resistivity_times_mean_free_path_along_best_axis_1e-16_ohm_m2": 10.0, "resistivity_times_mean_free_path_along_worst_axis_1e-16_ohm_m2": 10.9}, "structure": {"cell": {"a": 4.061, "b": 7.302, "c": 12.037}, "sites": [["Pt", "2a", 0, 0, 0], ["Cu", "2d", 0.5, 0, 0.5], ["Cu", "4i", 0, 0, 0.3269], ["Cu", "4j", 0.5, 0, 0.159], ["Au", "4h", 0, 0.2325, 0.5], ["Au", "8l", 0, 0.2616, 0.1693]], "relaxed_in": "r²SCAN", "starting_structure": "a calculated one from the Alexandria database"}, "ground_state": {"method": "r²SCAN", "program": "dft", "energy_above_hull_meV_per_atom": 28, "magnetic_order": "none"}, "notes_on_the_results": {"notes": ["The plasma frequency is 7.08 eV along c, 6.90 along a and 6.75 along b, with a root mean square of 6.91. On their own k-mesh, these sums have 0.28 states per eV and atom at the Fermi level.", "The resistivity times λ is 10.0 × 10⁻¹⁶ Ω m² along c, 10.7 along a and 10.9 along b, with a harmonic mean of 10.5."]}, "run_times": {"this_property": ["r²SCAN single point with band energies, 8 runs (12 atoms, 240 k-points): from 11 s (bands at 77 k-points) to 30 s (bands at 660 k-points) on 16 vCPUs (AMD EPYC), summing to 3.1 min.", "BoltzTraP2, band interpolation and Boltzmann transport, 4 runs (12 atoms, 6 bands): from 12 s (192 irreducible k-points) to 16 s (1,319 irreducible k-points) on 4 vCPUs (AMD EPYC), summing to 53 s.", "Together these used 53 vCPU-minutes."]}}